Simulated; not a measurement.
{"formula": "C4H6DyFO6", "space_group": "C2/m", "property": "infrared spectrum", "method": {"name": "r²SCAN+rVV10, from the harmonic vibrations at Γ and the Born charges, with the response to a field in r²SCAN", "program": "our DFT code", "known_error": "In our tests of r²SCAN on 200 measured infrared and Raman lines of 41 crystals, half of the frequencies were within 1.6% and nine in ten within 7%, soft ones worst, but no intensity was compared with a measurement; none of those tests used our PAW files with 4f in the core."}, "notes": ["By symmetry, the optical modes are 28Ag + 26Bg, seen in Raman spectra alone; and 24Au + 27Bu, seen in infrared spectra alone.", "Only a few kinds of bond are examined in naming a mode's motion, so it may also stretch others.", "The lines are at their harmonic, transverse frequencies, and a negative one is imaginary. Stability away from Γ wasn't calculated. Intensities are areas, averaged over directions and for a mole of the formula as it's written. A relative one has the largest as 100, and is null where symmetry forbids the line. Brackets give the direction of the field that is absorbed. Only the main shares of the kinetic energy are given.", "Harmonic stretches of bonds to H lie several per cent above the real ones.", "The remaining notes are on the crystal's structure and ground state.", "Dy is calculated as trivalent, with its 4f electrons held in the core, so their moment and levels are left out. Its PAW file is pslibrary's, regenerated with an added f projector that was set by agreement with VASP.", "The gap in r²SCAN+rVV10 is usually too narrow, but the 4f levels that are left out, above all Pr's and Tb's, can really lie inside a wide gap, and make the real one narrower still."], "caution": "Some of these results are doubtful; see the notes after them.", "structure": {"cell": {"a": 9.018, "b": 9.714, "c": 8.809, "beta": 119.22}, "sites": [["Dy", "4i", 0.1003, 0, 0.2358], ["H", "8j", 0.0504, 0.3906, 0.242], ["H", "8j", 0.1223, 0.3359, 0.9596], ["H", "8j", 0.1698, 0.078, 0.5835], ["C", "8j", 0.0872, 0.3752, 0.8301], ["C", "8j", 0.1324, 0.2707, 0.7319], ["O", "4i", 0.2067, 0, 0.5399], ["O", "4i", 0.3257, 0, 0.1594], ["O", "8j", 0.079, 0.1492, 0.7211], ["O", "8j", 0.2206, 0.3088, 0.6652], ["F", "4g", 0, 0.1312, 0]], "relaxed_in": "r²SCAN+rVV10", "starting_structure": "a measured one from the Crystallography Open Database"}, "values": {"infrared_active_lines": 51, "strongest_line_cm-1": null, "as_calculated_for_the_unstable_structure": {"strongest_line_cm-1": 1605, "its_intensity_km_per_mol": 1651, "total_intensity_km_per_mol": 8831, "highest_polar_longitudinal_frequency_cm-1": 3545, "lines": [{"frequency_cm-1": -128, "symmetry": "Au (∥ b)", "relative_intensity": 2, "raman_active": false, "kinetic_energy": "H 51%, O 35%"}, {"frequency_cm-1": -93, "symmetry": "Bg", "relative_intensity": null, "raman_active": true, "kinetic_energy": "H 48%, O 36%"}, {"frequency_cm-1": 48, "symmetry": "Bg", "relative_intensity": null, "raman_active": true, "kinetic_energy": "Dy 38%, O 37%"}, {"frequency_cm-1": 60, "symmetry": "Ag", "relative_intensity": null, "raman_active": true, "kinetic_energy": "Dy 59%, O 27%"}, {"frequency_cm-1": 92, "symmetry": "Bu (⊥ b)", "relative_intensity": 0, "raman_active": false, "kinetic_energy": "O 59%, C 25%"}, {"frequency_cm-1": 94, "symmetry": "Ag", "relative_intensity": null, "raman_active": true, "kinetic_energy": "O 70%, C 19%", "motion": "bends C₄H₄O₅ groups"}, {"frequency_cm-1": 108, "symmetry": "Bg", "relative_intensity": null, "raman_active": true, "kinetic_energy": "O 48%, Dy 33%"}, {"frequency_cm-1": 110, "symmetry": "Au (∥ b)", "relative_intensity": 0, "raman_active": false, "kinetic_energy": "O 51%, C 33%", "motion": "turns C₄H₄O₅ groups"}, {"frequency_cm-1": 118, "symmetry": "Bu (⊥ b)", "relative_intensity": 1, "raman_active": false, "kinetic_energy": "O 56%"}, {"frequency_cm-1": 126, "symmetry": "Ag", "relative_intensity": null, "raman_active": true, "kinetic_energy": "O 49%, Dy 33%, C 16%"}, {"frequency_cm-1": 140, "symmetry": "Bg", "relative_intensity": null, "raman_active": true, "kinetic_energy": "O 55%, C 25%", "motion": "bends C₄H₄O₅ groups"}, {"frequency_cm-1": 140, "symmetry": "Au (∥ b)", "relative_intensity": 1, "raman_active": false, "kinetic_energy": "O 61%, C 17%", "motion": "bends C₄H₄O₅ groups"}, {"frequency_cm-1": 153, "symmetry": "Ag", "relative_intensity": null, "raman_active": true, "kinetic_energy": "O 58%, C 26%, H 15%"}, {"frequency_cm-1": 160, "symmetry": "Bu (⊥ b)", "relative_intensity": 2, "raman_active": false, "kinetic_energy": "O 51%, F 21%, Dy 18%"}, {"frequency_cm-1": 163, "symmetry": "Ag", "relative_intensity": null, "raman_active": true, "kinetic_energy": "Dy 42%, O 42%"}, {"frequency_cm-1": 166, "symmetry": "Au (∥ b)", "relative_intensity": 0, "raman_active": false, "kinetic_energy": "O 55%, C 25%, H 20%", "motion": "bends C₄H₄O₅ groups"}, {"frequency_cm-1": 167, "symmetry": "Bg", "relative_intensity": null, "raman_active": true, "kinetic_energy": "O 54%, C 29%, H 15%", "motion": "bends C₄H₄O₅ groups"}, {"frequency_cm-1": 174, "symmetry": "Bg", "relative_intensity": null, "raman_active": true, "kinetic_energy": "F 58%, O 18%"}, {"frequency_cm-1": 179, "symmetry": "Bu (⊥ b)", "relative_intensity": 4, "raman_active": false, "kinetic_energy": "O 46%, C 22%, H 16%"}, {"frequency_cm-1": 194, "symmetry": "Bu (⊥ b)", "relative_intensity": 14, "raman_active": false, "kinetic_energy": "O 41%, Dy 29%"}, {"frequency_cm-1": 199, "symmetry": "Bg", "relative_intensity": null, "raman_active": true, "kinetic_energy": "O 31%, C 25%, F 19%"}, {"frequency_cm-1": 200, "symmetry": "Ag", "relative_intensity": null, "raman_active": true, "kinetic_energy": "O 62%, Dy 20%"}, {"frequency_cm-1": 214, "symmetry": "Au (∥ b)", "relative_intensity": 4, "raman_active": false, "kinetic_energy": "O 45%, H 23%, C 22%"}, {"frequency_cm-1": 217, "symmetry": "Ag", "relative_intensity": null, "raman_active": true, "kinetic_energy": "O 63%, Dy 20%"}, {"frequency_cm-1": 224, "symmetry": "Bu (⊥ b)", "relative_intensity": 0, "raman_active": false, "kinetic_energy": "O 61%, F 16%"}, {"frequency_cm-1": 230, "symmetry": "Ag", "relative_intensity": null, "raman_active": true, "kinetic_energy": "O 77%"}, {"frequency_cm-1": 242, "symmetry": "Bu (⊥ b)", "relative_intensity": 1, "raman_active": false, "kinetic_energy": "O 67%, F 28%"}, {"frequency_cm-1": 246, "symmetry": "Au (∥ b)", "relative_intensity": 3, "raman_active": false, "kinetic_energy": "O 70%"}, {"frequency_cm-1": 268, "symmetry": "Bg", "relative_intensity": null, "raman_active": true, "kinetic_energy": "O 83%"}, {"frequency_cm-1": 276, "symmetry": "Bg", "relative_intensity": null, "raman_active": true, "kinetic_energy": "O 49%, C 21%, H 19%"}, {"frequency_cm-1": 277, "symmetry": "Bu (⊥ b)", "relative_intensity": 6, "raman_active": false, "kinetic_energy": "O 78%", "motion": "bends C₄H₄O₅ groups"}, {"frequency_cm-1": 282, "symmetry": "Ag", "relative_intensity": null, "raman_active": true, "kinetic_energy": "O 75%", "motion": "bends C₄H₄O₅ groups"}, {"frequency_cm-1": 297, "symmetry": "Au (∥ b)", "relative_intensity": 3, "raman_active": false, "kinetic_energy": "O 42%, F 35%"}, {"frequency_cm-1": 313, "symmetry": "Au (∥ b)", "relative_intensity": 7, "raman_active": false, "kinetic_energy": "F 46%, O 25%"}, {"frequency_cm-1": 326, "symmetry": "Bg", "relative_intensity": null, "raman_active": true, "kinetic_energy": "O 38%, F 38%, H 17%"}, {"frequency_cm-1": 337, "symmetry": "Bu (⊥ b)", "relative_intensity": 6, "raman_active": false, "kinetic_energy": "O 79%", "motion": "shifts H₂O groups"}, {"frequency_cm-1": 342, "symmetry": "Ag", "relative_intensity": null, "raman_active": true, "kinetic_energy": "O 80%", "motion": "shifts H₂O groups"}, {"frequency_cm-1": 348, "symmetry": "Au (∥ b)", "relative_intensity": 0, "raman_active": false, "kinetic_energy": "O 69%, H 22%", "motion": "bends C₄H₄O₅ groups"}, {"frequency_cm-1": 377, "symmetry": "Bg", "relative_intensity": null, "raman_active": true, "kinetic_energy": "F 57%, O 30%", "motion": "stretches Dy–F"}, {"frequency_cm-1": 386, "symmetry": "Bu (⊥ b)", "relative_intensity": 4, "raman_active": false, "kinetic_energy": "O 50%, F 33%"}, {"frequency_cm-1": 392, "symmetry": "Ag", "relative_intensity": null, "raman_active": true, "kinetic_energy": "F 88%", "motion": "stretches Dy–F"}, {"frequency_cm-1": 405, "symmetry": "Ag", "relative_intensity": null, "raman_active": true, "kinetic_energy": "O 64%, C 21%", "motion": "bends C₄H₄O₅ groups"}, {"frequency_cm-1": 422, "symmetry": "Bu (⊥ b)", "relative_intensity": 5, "raman_active": false, "kinetic_energy": "F 56%, O 25%", "motion": "stretches Dy–F"}, {"frequency_cm-1": 482, "symmetry": "Bu (⊥ b)", "relative_intensity": 0, "raman_active": false, "kinetic_energy": "O 71%", "motion": "bends C₄H₄O₅ groups"}, {"frequency_cm-1": 484, "symmetry": "Ag", "relative_intensity": null, "raman_active": true, "kinetic_energy": "O 70%", "motion": "bends C₄H₄O₅ groups"}, {"frequency_cm-1": 558, "symmetry": "Bg", "relative_intensity": null, "raman_active": true, "kinetic_energy": "C 44%, H 31%, O 25%", "motion": "bends C₄H₄O₅ groups"}, {"frequency_cm-1": 564, "symmetry": "Au (∥ b)", "relative_intensity": 3, "raman_active": false, "kinetic_energy": "C 39%, O 35%, H 26%", "motion": "bends C₄H₄O₅ groups"}, {"frequency_cm-1": 569, "symmetry": "Bg", "relative_intensity": null, "raman_active": true, "kinetic_energy": "O 60%, C 29%", "motion": "bends C₄H₄O₅ groups"}, {"frequency_cm-1": 570, "symmetry": "Au (∥ b)", "relative_intensity": 4, "raman_active": false, "kinetic_energy": "O 48%, C 33%, H 19%", "motion": "bends C₄H₄O₅ groups"}, {"frequency_cm-1": 580, "symmetry": "Bu (⊥ b)", "relative_intensity": 1, "raman_active": false, "kinetic_energy": "C 51%, H 25%, O 23%", "motion": "bends C₄H₄O₅ groups"}, {"frequency_cm-1": 586, "symmetry": "Ag", "relative_intensity": null, "raman_active": true, "kinetic_energy": "C 52%, H 25%, O 23%", "motion": "bends C₄H₄O₅ groups"}, {"frequency_cm-1": 696, "symmetry": "Bg", "relative_intensity": null, "raman_active": true, "kinetic_energy": "H 74%", "motion": "turns H₂O groups"}, {"frequency_cm-1": 722, "symmetry": "Au (∥ b)", "relative_intensity": 0, "raman_active": false, "kinetic_energy": "C 38%, O 37%, H 25%", "motion": "bends C₄H₄O₅ groups"}, {"frequency_cm-1": 730, "symmetry": "Bu (⊥ b)", "relative_intensity": 6, "raman_active": false, "kinetic_energy": "O 47%, C 40%", "motion": "bends C₄H₄O₅ groups"}, {"frequency_cm-1": 732, "symmetry": "Bg", "relative_intensity": null, "raman_active": true, "kinetic_energy": "C 36%, O 34%, H 29%", "motion": "bends C₄H₄O₅ groups"}, {"frequency_cm-1": 735, "symmetry": "Ag", "relative_intensity": null, "raman_active": true, "kinetic_energy": "O 49%, C 41%", "motion": "bends C₄H₄O₅ groups"}, {"frequency_cm-1": 754, "symmetry": "Au (∥ b)", "relative_intensity": 0, "raman_active": false, "kinetic_energy": "H 78%", "motion": "turns H₂O groups"}, {"frequency_cm-1": 794, "symmetry": "Bu (⊥ b)", "relative_intensity": 24, "raman_active": false, "kinetic_energy": "H 91%", "motion": "turns H₂O groups"}, {"frequency_cm-1": 863, "symmetry": "Ag", "relative_intensity": null, "raman_active": true, "kinetic_energy": "H 94%", "motion": "turns H₂O groups"}, {"frequency_cm-1": 946, "symmetry": "Au (∥ b)", "relative_intensity": 5, "raman_active": false, "kinetic_energy": "O 51%, C 41%", "motion": "stretches C–C"}, {"frequency_cm-1": 947, "symmetry": "Bg", "relative_intensity": null, "raman_active": true, "kinetic_energy": "O 51%, C 41%", "motion": "stretches C–C"}, {"frequency_cm-1": 967, "symmetry": "Bu (⊥ b)", "relative_intensity": 0, "raman_active": false, "kinetic_energy": "O 46%, C 41%", "motion": "stretches C–C"}, {"frequency_cm-1": 973, "symmetry": "Ag", "relative_intensity": null, "raman_active": true, "kinetic_energy": "O 47%, C 40%", "motion": "stretches C–C"}, {"frequency_cm-1": 1003, "symmetry": "Bu (⊥ b)", "relative_intensity": 7, "raman_active": false, "kinetic_energy": "C 58%, O 22%, H 21%"}, {"frequency_cm-1": 1004, "symmetry": "Ag", "relative_intensity": null, "raman_active": true, "kinetic_energy": "C 58%, O 21%, H 21%"}, {"frequency_cm-1": 1004, "symmetry": "Au (∥ b)", "relative_intensity": 0, "raman_active": false, "kinetic_energy": "C 56%, H 37%", "motion": "bends C₄H₄O₅ groups"}, {"frequency_cm-1": 1005, "symmetry": "Bg", "relative_intensity": null, "raman_active": true, "kinetic_energy": "C 55%, H 39%", "motion": "bends C₄H₄O₅ groups"}, {"frequency_cm-1": 1057, "symmetry": "Bu (⊥ b)", "relative_intensity": 2, "raman_active": false, "kinetic_energy": "C 55%, H 23%, O 22%", "motion": "bends C₄H₄O₅ groups"}, {"frequency_cm-1": 1058, "symmetry": "Ag", "relative_intensity": null, "raman_active": true, "kinetic_energy": "C 54%, H 24%, O 22%", "motion": "bends C₄H₄O₅ groups"}, {"frequency_cm-1": 1120, "symmetry": "Bg", "relative_intensity": null, "raman_active": true, "kinetic_energy": "O 51%, C 41%", "motion": "stretches C–O antisymmetrically"}, {"frequency_cm-1": 1125, "symmetry": "Au (∥ b)", "relative_intensity": 23, "raman_active": false, "kinetic_energy": "O 50%, C 42%", "motion": "stretches C–O antisymmetrically"}, {"frequency_cm-1": 1237, "symmetry": "Au (∥ b)", "relative_intensity": 0, "raman_active": false, "kinetic_energy": "H 91%", "motion": "bends C₄H₄O₅ groups"}, {"frequency_cm-1": 1241, "symmetry": "Bg", "relative_intensity": null, "raman_active": true, "kinetic_energy": "H 90%", "motion": "bends C₄H₄O₅ groups"}, {"frequency_cm-1": 1254, "symmetry": "Bu (⊥ b)", "relative_intensity": 2, "raman_active": false, "kinetic_energy": "H 88%", "motion": "bends C₄H₄O₅ groups"}, {"frequency_cm-1": 1260, "symmetry": "Ag", "relative_intensity": null, "raman_active": true, "kinetic_energy": "H 89%", "motion": "bends C₄H₄O₅ groups"}, {"frequency_cm-1": 1314, "symmetry": "Au (∥ b)", "relative_intensity": 12, "raman_active": false, "kinetic_energy": "H 73%, C 19%", "motion": "bends C₄H₄O₅ groups"}, {"frequency_cm-1": 1315, "symmetry": "Bg", "relative_intensity": null, "raman_active": true, "kinetic_energy": "H 74%, C 19%", "motion": "bends C₄H₄O₅ groups"}, {"frequency_cm-1": 1360, "symmetry": "Bu (⊥ b)", "relative_intensity": 0, "raman_active": false, "kinetic_energy": "H 63%, C 24%", "motion": "bends C₄H₄O₅ groups"}, {"frequency_cm-1": 1367, "symmetry": "Ag", "relative_intensity": null, "raman_active": true, "kinetic_energy": "H 62%, C 24%", "motion": "bends C₄H₄O₅ groups"}, {"frequency_cm-1": 1425, "symmetry": "Bg", "relative_intensity": null, "raman_active": true, "kinetic_energy": "H 63%, C 25%", "motion": "bends C₄H₄O₅ groups"}, {"frequency_cm-1": 1434, "symmetry": "Bu (⊥ b)", "relative_intensity": 17, "raman_active": false, "kinetic_energy": "H 59%, C 27%", "motion": "bends C₄H₄O₅ groups"}, {"frequency_cm-1": 1436, "symmetry": "Au (∥ b)", "relative_intensity": 4, "raman_active": false, "kinetic_energy": "H 79%, C 15%", "motion": "bends C₄H₄O₅ groups"}, {"frequency_cm-1": 1455, "symmetry": "Ag", "relative_intensity": null, "raman_active": true, "kinetic_energy": "H 56%, C 29%", "motion": "bends C₄H₄O₅ groups"}, {"frequency_cm-1": 1458, "symmetry": "Au (∥ b)", "relative_intensity": 13, "raman_active": false, "kinetic_energy": "C 52%, O 29%, H 19%", "motion": "stretches C–O symmetrically"}, {"frequency_cm-1": 1460, "symmetry": "Bg", "relative_intensity": null, "raman_active": true, "kinetic_energy": "C 43%, H 34%, O 23%", "motion": "stretches C–O symmetrically"}, {"frequency_cm-1": 1485, "symmetry": "Bu (⊥ b)", "relative_intensity": 4, "raman_active": false, "kinetic_energy": "H 41%, C 40%, O 19%"}, {"frequency_cm-1": 1486, "symmetry": "Ag", "relative_intensity": null, "raman_active": true, "kinetic_energy": "H 43%, C 39%, O 18%"}, {"frequency_cm-1": 1538, "symmetry": "Bu (⊥ b)", "relative_intensity": 20, "raman_active": false, "kinetic_energy": "H 45%, C 37%, O 18%"}, {"frequency_cm-1": 1547, "symmetry": "Ag", "relative_intensity": null, "raman_active": true, "kinetic_energy": "H 49%, C 34%, O 17%"}, {"frequency_cm-1": 1605, "symmetry": "Au (∥ b)", "relative_intensity": 100, "raman_active": false, "kinetic_energy": "C 71%, O 26%", "motion": "stretches C–O antisymmetrically"}, {"frequency_cm-1": 1618, "symmetry": "Bg", "relative_intensity": null, "raman_active": true, "kinetic_energy": "C 70%, O 27%", "motion": "stretches C–O antisymmetrically"}, {"frequency_cm-1": 1657, "symmetry": "Bu (⊥ b)", "relative_intensity": 80, "raman_active": false, "kinetic_energy": "H 48%, C 35%, O 17%"}, {"frequency_cm-1": 1658, "symmetry": "Ag", "relative_intensity": null, "raman_active": true, "kinetic_energy": "H 46%, C 36%, O 18%"}, {"frequency_cm-1": 3042, "symmetry": "Bg", "relative_intensity": null, "raman_active": true, "kinetic_energy": "H 95%", "motion": "stretches C–H symmetrically"}, {"frequency_cm-1": 3042, "symmetry": "Au (∥ b)", "relative_intensity": 3, "raman_active": false, "kinetic_energy": "H 95%", "motion": "stretches C–H symmetrically"}, {"frequency_cm-1": 3046, "symmetry": "Bu (⊥ b)", "relative_intensity": 0, "raman_active": false, "kinetic_energy": "H 95%", "motion": "stretches C–H symmetrically"}, {"frequency_cm-1": 3047, "symmetry": "Ag", "relative_intensity": null, "raman_active": true, "kinetic_energy": "H 95%", "motion": "stretches C–H symmetrically"}, {"frequency_cm-1": 3096, "symmetry": "Bu (⊥ b)", "relative_intensity": 1, "raman_active": false, "kinetic_energy": "H 91%", "motion": "stretches C–H antisymmetrically"}, {"frequency_cm-1": 3096, "symmetry": "Bg", "relative_intensity": null, "raman_active": true, "kinetic_energy": "H 90%", "motion": "stretches C–H antisymmetrically"}, {"frequency_cm-1": 3096, "symmetry": "Au (∥ b)", "relative_intensity": 0, "raman_active": false, "kinetic_energy": "H 90%", "motion": "stretches C–H antisymmetrically"}, {"frequency_cm-1": 3097, "symmetry": "Ag", "relative_intensity": null, "raman_active": true, "kinetic_energy": "H 91%", "motion": "stretches C–H antisymmetrically"}, {"frequency_cm-1": 3518, "symmetry": "Bg", "relative_intensity": null, "raman_active": true, "kinetic_energy": "H 93%", "motion": "stretches O–H antisymmetrically"}, {"frequency_cm-1": 3518, "symmetry": "Ag", "relative_intensity": null, "raman_active": true, "kinetic_energy": "H 96%", "motion": "stretches O–H symmetrically"}, {"frequency_cm-1": 3523, "symmetry": "Au (∥ b)", "relative_intensity": 71, "raman_active": false, "kinetic_energy": "H 93%", "motion": "stretches O–H antisymmetrically"}, {"frequency_cm-1": 3527, "symmetry": "Bu (⊥ b)", "relative_intensity": 63, "raman_active": false, "kinetic_energy": "H 96%", "motion": "stretches O–H symmetrically"}]}}, "ground_state": {"method": "r²SCAN+rVV10", "program": "our DFT code", "energy_above_hull_meV_per_atom": 127, "magnetic_order_without_4f_moments": "none"}, "notes_on_the_results": {"notes": ["The second strongest line, at 1657 cm⁻¹, is 80% as strong as the strongest, so a small error could make them change places. No line or strength counts as a value, since the structure is unstable.", "The Born charges, as means over directions and each element's atoms, are 3.92 for Dy, 0.25 for H, 1.08 for C, −1.41 for O and −1.23 for F. A line's dipole needn't follow from the mean Born charges, since their principal values run from −0.04 to 1.06 for H, from −0.27 to 3.20 for C, from −3.04 to −0.45 for O and from −1.65 to −0.87 for F.", "An imaginary frequency means that in r²SCAN+rVV10 the crystal would distort along that vibration. Moving the atoms along the vibration at 128i cm⁻¹ would lower the space group to C2.", "The remaining notes are on the crystal's structure and ground state.", "Its volume ends 6% smaller than in the measured structure from which it began. The calculation leaves out thermal and zero-point expansion."]}, "run_times": {"this_property": ["Our DFT code, r²SCAN+rVV10 finite-difference Γ-point phonons with their ground state (36 atoms, 32 k-points): 69 min on 16 vCPUs (Intel Xeon).", "Our DFT code, r²SCAN DFPT permittivity and Born charges with their ground state (36 atoms, 32 k-points): 3.0 min on 16 vCPUs (Intel Xeon).", "Together these used 19 vCPU-hours."]}}